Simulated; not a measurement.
{"formula": "Pd2Cu5Si", "space_group": "Pbam", "property": "electric field gradients and quadrupole couplings", "method": {"name": "r²SCAN", "program": "our DFT code", "known_error": "In our tests on 74 crystals, 83 quadrupole couplings of various elements lay typically 10% from the measured ones, and within 25% four times in five, though small ones can be far off."}, "notes": ["The gradients are for atoms at rest. Vzz is the tensor's principal value of largest size. A coupling is the size of eQVzz/h, for the isotope's tabulated quadrupole moment Q (Stone, IAEA, INDC(NDS)-0833, 2021). A site's number counts its element's sites in the structure's order.", "The gradient at Pd is what is left of large parts that cancel. In our repeats of gradients over 0.3 × 10²¹ V/m² that passed our other checks, our DFT code's and VASP's sizes differed by over a quarter at 3 of 36 sites of Pd and 12 of 55 of Pt."], "caution": "Some of these results are doubtful; see the notes after them.", "values": {"sites": {"Pd": {"Vzz_1e21_V_per_m2": 5.12, "asymmetry": 0.97, "isotope": "105Pd", "quadrupole_coupling_size_MHz": 81.6, "highest_NQR_line_MHz": 21.7}, "Cu1": {"Vzz_1e21_V_per_m2": 2.92, "asymmetry": 0.59, "Vzz_axis": "at 55° to its shortest bond (to Cu)", "isotope": "63Cu", "quadrupole_coupling_size_MHz": 15.5, "highest_NQR_line_MHz": 8.19}, "Cu2": {"Vzz_1e21_V_per_m2": 2.53, "asymmetry": 0.45, "Vzz_axis": "along c", "isotope": "63Cu", "quadrupole_coupling_size_MHz": 13.5, "highest_NQR_line_MHz": 6.95}, "Cu3": {"Vzz_1e21_V_per_m2": 1.72, "asymmetry": 0.64, "Vzz_axis": "towards a neighbouring Cu", "isotope": "63Cu", "quadrupole_coupling_size_MHz": 9.14, "highest_NQR_line_MHz": 4.87}, "Si": {"Vzz_1e21_V_per_m2": 2.69, "asymmetry": 0.69}}}, "structure": {"cell": {"a": 5.185, "b": 10.301, "c": 3.732}, "sites": [["Pd", "4g", 0.1982, 0.3899, 0], ["Cu", "2b", 0, 0, 0.5], ["Cu", "4g", 0.1965, 0.1369, 0], ["Cu", "4h", 0.0538, 0.7475, 0.5], ["Si", "2d", 0, 0.5, 0.5]], "relaxed_in": "r²SCAN", "starting_structure": "a calculated one from the Alexandria database"}, "ground_state": {"method": "r²SCAN", "program": "our DFT code", "energy_above_hull_meV_per_atom": 58, "magnetic_order": "none"}, "notes_on_the_results": {"notes": ["By Löwdin's projections, Cu1's d orbitals hold 9.77 electrons, and dxy + dx²−y² − (dxz + dyz)/2 − dz² is +0.03, with z along the axis of Vzz; Cu2's d orbitals hold 9.79 electrons, and dxy + dx²−y² − (dxz + dyz)/2 − dz² is 0.00, with z along the axis of Vzz; Cu3's d orbitals hold 9.79 electrons, and dxy + dx²−y² − (dxz + dyz)/2 − dz² is +0.02, with z along the axis of Vzz. These counts move charge from anions to cations, so they compare only between sites with like neighbours, and to about 0.03 electron. A positive imbalance makes Vzz more positive, but uneven p orbitals, which aren't counted, often outweigh it.", "At Pd and Si, a coarser mesh of k-points may change the gradient by up to a quarter, or by 0.04 × 10²¹ V/m² where it is small.", "Where the asymmetry is near 1, Vzz's sign and axis say little."]}, "run_times": {"this_property": ["Our DFT code, r²SCAN single point with electric field gradients, 2 runs (16 atoms): 24 s (440 k-points) and 46 s (936 k-points) on 16 vCPUs (Intel Xeon).", "Our DFT code, r²SCAN single point (16 atoms, 440 k-points): 56 s on 16 vCPUs (Intel Xeon).", "Together these used 34 vCPU-minutes."]}}